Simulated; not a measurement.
{"property": "XPS core-level shifts at a defect", "host": "monoclinic ZrO₂", "formula": "ZrO2", "space_group": "P2_1/c", "defect": "Ge on a site of Zr next to Nb on a site of Zr", "symbol": "Ge_Zr–Nb_Zr(-1)", "charge": -1, "series": ["Core-level shifts of Ge in monoclinic ZrO₂", "Core-level shifts of Nb in monoclinic ZrO₂", "Core-level shifts of the host's atoms around a guest on a site of Zr next to Nb on a site of Zr in monoclinic ZrO₂"], "method": "Every value is calculated by DFT, and not measured, in the plane-wave PAW program VASP 6.6.1. The cell has 144 sites, on a lattice from r²SCAN in our DFT code, with one mean-value k-point, a cutoff of 410 eV, a finer grid for the density than usual and the PAW files Ge_d_GW, Nb_sv, O and Zr_sv. The start is the lowest state of this charge in an earlier search of many sites, shapes and spins, in r²SCAN and HSE06. Its relaxation is in the meta-GGA r²SCAN, as a closed shell. That state's bonds, charges and core levels are used to choose at most three atoms, within 5.5 Å of the defect. On that structure, r²SCAN, the screened hybrid HSE06 and the GGA PBEsol give each one's binding energy as the difference of two total energies (ΔSCF), without and with a whole core hole. Its electron leaves the cell, the valence electrons relax, and the atoms and the other core electrons are held. The hole has no spin, and there is no spin–orbit coupling. Such an energy holds a constant of the PAW file, so only its shift is given, from a reference in the same supercell. Our own code aligns each cell with the perfect one by its far atoms' core levels, and takes out the potential of a charged defect's images, as Kumagai and Oba's point charges (Phys. Rev. B 89, 195205) in the crystal's calculated static permittivity. Bader charges are from critic2, with the smooth valence density summed in the whole density's basins, so they can differ from all-electron ones. The warm-ups start from neutral atoms' density, which in a charged cell draws a harmless warning from VASP's mixer (BRMIX).", "definitions": "A positive shift is to a higher binding energy. It's that between two peaks of one sample, with one Fermi level, in the limit of few defects. A defect that moves the Fermi level also moves all the peaks together, which isn't counted. A charged defect's own potential is counted, with no screening by free carriers or by a nearby defect of the other sign. The initial-state part is from the Kohn–Sham core level in the ground state, and the screening part is the rest, which is negative where the electrons screen the hole better than at the reference. The final state is the one that an SCF with a closed shell reached, and there are no satellites, widths or intensities. Few atoms lie beside a dilute defect, so a shift doesn't show that its peak could be seen. A small v is a vacancy.", "lab_check": "This method missed its lab check, whose mark was a mean miss of 25%. On 36 shifts of a host's atom with one or two known bonds changed, r²SCAN's mean miss was 0.63 eV, or 56% of the measured shifts' mean size (59% in HSE06 and 52% in PBEsol). Of the 34 that were measured at 0.3 eV or more, it gave 33 the right sign and 1 almost no shift, but it gave the smaller shift of Si–H in silicon the wrong sign. All are lines of O, C, Si, Ge or As, so no metal's line was checked, and none was measured at a lone defect in a bulk crystal. They are of the same bond at a surface, at an interface or in a film, where its strain, screening and charge differ. Our shift was too large in 13 of the 14 where our defect was charged (mostly O–H), and too small in 15 of the 22 where it was neutral. On 6 shifts between two forms of a guest, mostly in heavily doped or implanted samples, r²SCAN's mean miss was 2.55 eV (89%), with every sign right. Most of that miss is from two shifts in SiO₂ between forms of opposite charge, which it made about 2.5 times too large.", "known_error": "In our tests in r²SCAN, a cell about twice as large moved 35 shifts at 16 charged defects by a mean 0.02 eV (1.5% of their mean size) and at most 0.08, and 12 shifts at 6 neutral ones by a mean 0.04 eV (6%) and at most 0.15, at a deep defect in silicon. A cutoff of 600 eV with harder PAW files for the light elements moved 20 shifts by a mean 0.01 eV (0.7%). Like atoms' core levels in the perfect cells differ by up to 0.04 eV, and mostly by under 0.01, so a shift of under 0.1 eV means little. Searching 61 defects again, with three times the random moves, found a lower state at 7 of their 183 stable charges (4%).", "lines": [{"line": "Ge 2p", "atom": "Ge1", "which": "the defect's own Ge", "neighbours_in_r²SCAN": "3 O at 1.94 to 2.03 Å", "Bader_charge_in_r²SCAN_e": 1.43, "against": "the line of Ge_Zr(0) in the same crystal", "shift_eV": {"r²SCAN": -2.02, "HSE06": -2.1, "PBEsol": -1.81}, "agreement_between_methods": "The three methods agree on the sign. They span 0.29 eV, or 15% of their mean size.", "parts_in_r²SCAN_eV": {"initial_state": -2.0, "screening": -0.02}, "alignment_and_images_included_in_r²SCAN_eV": -0.13, "reference_sites_in_r²SCAN": [{"neighbours": "6 O at 1.86 to 2.18 Å", "Bader_charge_e": 2.47}]}, {"line": "Nb 3d", "atom": "Nb2", "which": "the defect's own Nb", "neighbours_in_r²SCAN": "7 O at 1.92 to 2.30 Å", "Bader_charge_in_r²SCAN_e": 2.81, "against": "the line of Nb_Zr(+1) in the same crystal", "note": "With the hole the far atoms feel only part of the charge that they do of a hole in the perfect crystal (73% in r²SCAN, 71% in HSE06 and 73% in PBEsol). So some charge may have fallen towards that hole, or another final state may lie close by, and this shift is less sure.", "shift_eV": {"r²SCAN": -0.89, "HSE06": -0.9, "PBEsol": -0.81}, "agreement_between_methods": "The three methods agree on the sign. They span 0.09 eV, or 10% of their mean size.", "parts_in_r²SCAN_eV": {"initial_state": -0.54, "screening": -0.35}, "alignment_and_images_included_in_r²SCAN_eV": -0.39, "reference_sites_in_r²SCAN": [{"neighbours": "7 O at 1.92 to 2.26 Å", "Bader_charge_e": 2.84}]}, {"line": "O 1s", "atom": "O5", "which": "the O whose bonds the defect changes most, or one of several such, which is on or near a site of its own, 1.9 Å from the nearest part of the defect", "neighbours_in_r²SCAN": "1 Nb at 1.95 Å and 2 Zr at 2.16 to 2.25 Å", "Bader_charge_in_r²SCAN_e": -1.24, "against": "the line of O on the same kind of site in the perfect crystal", "shift_eV": {"r²SCAN": -0.21, "HSE06": -0.23, "PBEsol": -0.19}, "shift_from_the_mean_line_of_all_its_sites_eV": {"r²SCAN": 0.01, "HSE06": 0.02, "PBEsol": 0.04}, "agreement_between_methods": "The three methods agree on the sign. They span 0.04 eV, or 19% of their mean size.", "parts_in_r²SCAN_eV": {"initial_state": 0.04, "screening": -0.25}, "alignment_and_images_included_in_r²SCAN_eV": -0.23, "reference_sites_in_r²SCAN": [{"is_this_atom's": true, "share": 0.5, "neighbours": "4 Zr at 2.15 to 2.27 Å", "Bader_charge_e": -1.36, "shift_from_the_mean_eV": 0.22}, {"share": 0.5, "neighbours": "3 Zr at 2.05 to 2.16 Å", "Bader_charge_e": -1.3, "shift_from_the_mean_eV": -0.22}]}], "structure_in_r²SCAN": {"shape": "One Ge lies on a 7-fold site of Zr, with 3 O at 1.94 to 2.03 Å. One Nb lies on a 7-fold site of Zr, with 7 O at 1.92 to 2.30 Å. Those two atoms are 4.09 Å apart.", "largest_force_eV_per_Å": 0.03, "triplet_above_the_closed_shell_at_this_structure_and_k_point_eV": 2.07, "nearest_and_most_shifted_atoms": {"columns": "atom, x, y and z (Å from the defect's middle), Bader charge (e), and initial-state shift (eV; Ge 2p, Nb 3d, O 1s and Zr 3d) from its own site in the perfect crystal, or for one of the defect's own atoms from its reference", "rows": ["Ge1 0.350 -1.566 -1.263 +1.43 -2.00", "Nb2 -0.350 1.567 1.263 +2.81 -0.54", "O3 0.803 2.949 0.585 -1.24 +0.49", "O4 1.954 -0.496 -1.055 -1.30 -0.05", "O5 -1.105 0.251 0.041 -1.24 +0.04", "O6 1.288 -3.066 -2.081 -1.31 -0.17", "O7 1.262 0.442 1.538 -1.26 +0.28", "O8 0.880 -2.242 0.581 -1.30 -0.05", "O9 -1.863 2.598 2.198 -1.32 +0.23", "O10 0.378 2.168 3.147 -1.28 +0.15", "O11 -1.473 2.631 -0.370 -1.33 -0.09", "O12 -1.422 -0.017 2.539 -1.34 -0.16", "O13 -0.698 0.108 -2.920 -1.31 -0.63", "O14 -1.679 -2.786 -0.179 -1.32 -0.65", "O15 -1.195 -2.722 -3.145 -1.32 -0.64", "Zr16 2.569 -1.100 0.863 +2.66 -0.05", "Zr17 -1.721 -1.098 -4.374 +2.66 -0.27", "Zr18 0.476 1.493 -3.981 +2.66 -0.27", "O19 -3.048 0.317 -3.626 -1.30 -0.32"]}, "references": {"Ge_Zr(0)": "One Ge lies on a 7-fold site of Zr, with 6 O at 1.86 to 2.18 Å.", "Nb_Zr(+1)": "One Nb lies on a 7-fold site of Zr, with 7 O at 1.92 to 2.26 Å."}, "primitive_cell_Å": ["5.1534 0.0000 -0.0098", "0.0000 5.2249 0.0000", "-0.8617 0.0000 5.2606"], "supercell_matrix": [[-1, -2, -1], [1, -2, 1], [-2, 1, 1]], "nearest_image_Å": 12.5}, "run_times": ["r²SCAN relaxation in VASP, with core levels and a triplet's single point, 3 runs (144 atoms): 1,471 to 2,026 s each on 16 vCPUs (AMD EPYC).", "r²SCAN relaxation of the perfect cell in VASP, with core levels (144 atoms): 244 s on 16 vCPUs (Intel Xeon).", "r²SCAN single point in VASP, and its Bader charges in critic2, 4 runs (144 atoms): 326 to 570 s each on 16 vCPUs (AMD EPYC, Intel Xeon).", "r²SCAN single points without a core hole and with each, in VASP, from a semilocal warm-up, 4 runs (144 atoms): 432 to 1,067 s each on 16 vCPUs (AMD EPYC, Intel Xeon).", "HSE06 single point without a core hole, in VASP, from a semilocal warm-up, 4 runs (144 atoms): 681 to 1,255 s each on 16 vCPUs (AMD EPYC, Intel Xeon).", "HSE06 single point with a core hole, in VASP, from a semilocal warm-up, 7 runs (144 atoms): 877 to 1,639 s each on 16 vCPUs (AMD EPYC).", "PBEsol single points without a core hole and with each, in VASP, from a semilocal warm-up, 4 runs (144 atoms): 291 to 1,520 s each on 16 vCPUs (AMD EPYC).", "PBEsol single point without a core hole, in VASP, from a semilocal warm-up (144 atoms): 203 s on 16 vCPUs (AMD EPYC)."]}